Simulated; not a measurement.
{"formula": "Ni2CuZn6", "space_group": "P-3m1", "property": "relaxed structure and formation energy", "method": {"name": "r²SCAN", "program": "dft", "known_error": "On alloys and other crystals with few anions or none in our tests, it missed measured formation enthalpies by 0.05 eV per atom and volumes by 1.5% on average. Its competing phases and elements may have used any of our builds. Put on one zero, their energies agreed within 0.13 meV per atom in nine of ten, but about one magnetic run in fifty ended in another state."}, "notes": ["A learned potential took the relaxation's first steps, and DFT finished it. No distortion of lower symmetry was looked for, except any that an order of spins or orbitals brings, so the crystal may be unstable against one.", "The hull is built from a list of measured and predicted phases of these elements, in the same method. Most of those were relaxed by a learned potential and then loosely by DFT, which in a few left the potential's cell as it was.", "In our tests the cohesive energies of 22 transition metals missed by 0.4 eV per atom on average, and a compound carries its elements' errors in proportion.", "The states at the Fermi level are averaged over about 0.1 eV.", "A label such as Zn1 counts that element's sites, in the structure's order.", "The formation energy is relative to ferromagnetic fcc Ni, fcc Cu and hcp Zn.", "Our list of phases has no other structure of this formula, so none was compared."], "values": {"formation_energy_eV_per_atom": -0.138, "energy_above_hull_meV_per_atom": 52, "cohesive_energy_eV_per_atom": 2.59, "band_gap_eV": 0.0, "states_at_fermi_level_per_eV_per_atom": 0.37, "unenhanced_sommerfeld_coefficient_mJ_per_K2_per_mol_of_atoms": 0.87, "density_g_per_cm3": 8.46, "volume_Å3_per_atom": 12.49, "magnetic_order": "none", "dimensions_of_bonding": 3, "is_polar": false, "nearest_neighbours_Å": {"Cu–Zn": 2.43, "Ni–Zn": 2.46}, "neighbours": {"Ni": "11 Zn at 2.46 to 2.85 Å", "Cu": "8 Zn (2 at 2.43 and 6 at 2.50 Å) [cube]", "Zn1": "1 Cu at 2.43 Å, 3 Ni at 2.46 Å and 10 Zn at 2.55 to 3.03 Å", "Zn2": "4 Ni (1 at 2.54 and 3 at 2.85 Å) and 10 Zn (7 at 2.55 to 2.59 and 3 at 3.03 Å)", "Zn3": "3 Cu at 2.50 Å, 4 Ni (1 at 2.54 and 3 at 2.58 Å) and 7 Zn (1 at 2.59, 3 at 2.83 and 3 at 2.90 Å)"}, "shortest_distances_of_other_pairs_Å": {"Ni–Cu": 2.97}, "lowest_mixture_of_other_formulas": [{"formula": "Ni16Zn53", "space_group": "Cmce", "share_of_atoms": 0.497, "formation_energy_eV_per_atom": -0.201, "structure_is_from": "the Materials Project"}, {"formula": "Cu5Zn8", "space_group": "I-43m", "share_of_atoms": 0.289, "formation_energy_eV_per_atom": -0.126, "structure_is_from": "the Materials Project"}, {"formula": "NiZn", "space_group": "P4/mmm", "share_of_atoms": 0.214, "formation_energy_eV_per_atom": -0.254, "structure_is_from": "the Materials Project"}], "energy_above_that_mixture_meV_per_atom": 52}, "structure": {"cell": {"a": 4.115, "c": 7.667}, "sites": [["Ni", "2d", "1/3", "2/3", 0.232], ["Cu", "1a", 0, 0, 0], ["Zn", "2c", 0, 0, 0.3171], ["Zn", "2d", "1/3", "2/3", 0.563], ["Zn", "2d", "1/3", "2/3", 0.9003]], "relaxed_in": "r²SCAN", "before_relaxation": {"source": "a calculated one from the Alexandria database", "space_group": "P-3m1", "cell": {"a": 4.178, "c": 7.804}, "sites": [["Ni", "2d", "1/3", "2/3", 0.2322], ["Cu", "1a", 0, 0, 0], ["Zn", "2c", 0, 0, 0.3163], ["Zn", "2d", "1/3", "2/3", 0.5629], ["Zn", "2d", "1/3", "2/3", 0.9012]]}}, "notes_on_the_results": {"notes": ["No lower state came from starting with parallel or opposed spins."]}, "run_times": {"relaxation_and_ground_state": ["The learned potential PET-OMat, first guess at the structure, which DFT may not use (9 atoms): 11 s on 4 vCPUs (AMD EPYC).", "r²SCAN single point, 9 runs (9 atoms): from 8 s (375 k-points, light settings) to 20 s (375 k-points, spin-polarised, light settings) on 4 vCPUs (AMD EPYC), summing to 1.9 min.", "r²SCAN single point, 4 runs (18 atoms, spin-polarised, light settings): from 11 s (225 k-points) to 33 s (250 k-points) on 16 vCPUs (AMD EPYC), summing to 81 s.", "r²SCAN relaxation, 2 runs (9 atoms): 7 s (405 k-points, 6 steps) and 11 s (972 k-points, 4 steps) on 16 vCPUs (AMD EPYC).", "r²SCAN single point with band energies (9 atoms, 450 k-points, bands at 238 k-points): 11 s on 16 vCPUs (AMD EPYC).", "Together these used 38 vCPU-minutes."]}}